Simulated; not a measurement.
{"formula": "Na3NiH5", "space_group": "Cmcm", "property": "phonon spectrum", "method": {"name": "harmonic phonons by finite displacements in r²SCAN", "program": "The DFT code for the forces and phonopy 4.13 for the interpolation, with our own scripts for the force constants and sums", "known_error": "In our tests of r²SCAN on insulators without moments, the highest optical frequency at Γ, without any longitudinal shift, was typically 1.3% from the measured one (91 crystals) and the entropy at 298 K 1.2% (62), with nine in ten within about 6 and 4%, but one soft polar mode was 30% too low."}, "notes": ["The force constants are from frozen waves at 6 distinct wavevectors, on a superlattice that is at least 10 Å across.", "The LO–TO splitting is from Born charges and ε∞ found by perturbation theory with r²SCAN.", "The sums over the modes are given whether or not the crystal survives to each temperature, and leave out anharmonicity and thermal expansion.", "An instability between the calculated wavevectors could be missed, as could a weak one to a uniform strain.", "The Debye temperature is that of a Debye spectrum with the same mean frequency, and can lie far from the usual one, which rests on the sound waves.", "The dispersion's lines are in the reciprocal axes of the conventional cell, and run from Γ up to the wave that doubles the primitive cell. A point with * is interpolated, which is least sure for the lowest branches, and can make a real mode imaginary. At ζ = 0 the longitudinal modes have their shift for that direction.", "Wavevectors q are in the reciprocal axes of the conventional cell."], "values": {"has_imaginary_modes": false, "highest_frequency_cm-1": 1905, "optical_frequencies_at_gamma_cm-1": [103, 107, 110, 117, 121, 134, 137, 143, 145, 147, 160, 164, 169, 173, 173, 182, 191, 195, 196, 196, 205, 211, 278, 305, 322, 329, 330, 347, 384, 649, 660, 701, 721, 723, 737, 761, 778, 800, 800, 888, 893, 1354, 1360, 1675, 1681, 1706, 1731, 1849, 1860, 1884, 1901], "frequencies_at_zone_boundary_cm-1": {"q = (1, 0, 0)": [37, 83, 100, 104, 104, 106, 106, 131, 132, 132, 137, 147, 148, 152, 153, 153, 169, 175, 200, 203, 204, 208, 214, 216, 229, 271, 290, 327, 336, 378, 388, 391, 652, 658, 688, 696, 717, 745, 748, 777, 814, 816, 887, 891, 1345, 1360, 1687, 1697, 1710, 1725, 1851, 1867, 1877, 1905], "q = (0, 0, 1/2)": [68, 68, 70, 70, 118, 118, 118, 118, 140, 140, 143, 143, 150, 150, 154, 154, 184, 184, 196, 196, 201, 201, 215, 215, 233, 233, 302, 302, 339, 339, 370, 370, 655, 655, 713, 713, 746, 746, 775, 775, 799, 799, 891, 891, 1357, 1357, 1678, 1678, 1754, 1754, 1854, 1854, 1893, 1893], "q = (1/2, 1/2, 0)": [74, 83, 90, 100, 110, 113, 115, 126, 126, 134, 135, 138, 146, 156, 167, 170, 173, 175, 183, 201, 201, 209, 212, 229, 233, 241, 261, 264, 353, 370, 387, 410, 653, 656, 705, 706, 728, 738, 756, 770, 809, 813, 889, 890, 1349, 1370, 1697, 1698, 1718, 1721, 1854, 1856, 1887, 1894], "q = (1, 0, 1/2)": [75, 75, 107, 107, 116, 116, 122, 122, 132, 132, 147, 147, 152, 152, 154, 154, 182, 182, 190, 190, 192, 192, 229, 229, 239, 239, 296, 296, 377, 377, 383, 383, 655, 655, 693, 693, 744, 744, 758, 758, 815, 815, 889, 889, 1353, 1353, 1692, 1692, 1725, 1725, 1859, 1859, 1891, 1891], "q = (1/2, 1/2, 1/2)": [91, 91, 96, 96, 104, 104, 114, 114, 127, 127, 147, 147, 151, 151, 169, 169, 173, 173, 192, 192, 202, 202, 219, 219, 237, 237, 282, 282, 360, 360, 384, 384, 654, 654, 704, 704, 741, 741, 760, 760, 811, 811, 890, 890, 1351, 1351, 1679, 1679, 1740, 1740, 1854, 1854, 1889, 1889]}, "dispersion_cm-1": {"(ζ, 0, 0)": {"ζ = 0": [0, 0, 0, 103, 107, 110, 117, 121, 137, 143, 145, 147, 160, 164, 169, 173, 173, 182, 191, 195, 196, 196, 205, 209, 211, 278, 305, 322, 330, 333, 347, 384, 649, 660, 701, 721, 724, 737, 761, 778, 799, 825, 888, 893, 1354, 1360, 1681, 1706, 1731, 1754, 1849, 1860, 1884, 1901], "ζ = 1/2*": [42, 68, 93, 98, 99, 112, 117, 119, 132, 134, 141, 146, 152, 153, 168, 169, 171, 171, 192, 200, 207, 208, 211, 222, 232, 242, 291, 328, 330, 353, 366, 395, 650, 659, 700, 706, 719, 743, 755, 776, 809, 822, 890, 890, 1346, 1355, 1687, 1708, 1722, 1728, 1858, 1860, 1887, 1899], "ζ = 1": [37, 83, 100, 104, 104, 106, 106, 131, 132, 132, 137, 147, 148, 152, 153, 153, 169, 175, 200, 203, 204, 208, 214, 216, 229, 271, 290, 327, 336, 378, 388, 391, 652, 658, 688, 696, 717, 745, 748, 777, 814, 816, 887, 891, 1345, 1360, 1687, 1697, 1710, 1725, 1851, 1867, 1877, 1905]}, "(0, ζ, 0)": {"ζ = 0": [0, 0, 0, 103, 107, 110, 117, 121, 134, 137, 143, 147, 151, 160, 169, 173, 173, 182, 189, 191, 195, 196, 205, 211, 220, 278, 311, 322, 329, 330, 347, 384, 651, 660, 701, 721, 723, 737, 761, 778, 799, 800, 888, 893, 1360, 1397, 1675, 1681, 1706, 1731, 1849, 1860, 1884, 1901], "ζ = 1/2*": [36, 68, 106, 109, 113, 118, 119, 119, 133, 133, 134, 146, 149, 155, 156, 163, 167, 186, 191, 196, 202, 202, 205, 218, 220, 262, 273, 275, 358, 369, 386, 402, 654, 656, 695, 710, 726, 737, 756, 772, 808, 809, 887, 892, 1354, 1383, 1680, 1691, 1717, 1722, 1846, 1864, 1882, 1901], "ζ = 1": [37, 83, 100, 104, 104, 106, 106, 131, 132, 132, 137, 147, 148, 152, 153, 153, 169, 175, 200, 203, 204, 208, 214, 216, 229, 271, 290, 327, 336, 378, 388, 391, 652, 658, 688, 696, 717, 745, 748, 777, 814, 816, 887, 891, 1345, 1360, 1687, 1697, 1710, 1725, 1851, 1867, 1877, 1905]}, "(0, 0, ζ)": {"ζ = 0": [0, 0, 0, 103, 107, 110, 121, 121, 134, 137, 143, 145, 147, 160, 164, 169, 173, 182, 190, 191, 196, 196, 205, 211, 229, 278, 305, 323, 329, 330, 347, 384, 649, 660, 701, 723, 737, 751, 772, 778, 799, 800, 888, 893, 1354, 1360, 1675, 1681, 1731, 1776, 1849, 1860, 1884, 1901], "ζ = 1/4*": [36, 37, 63, 94, 97, 107, 124, 129, 136, 141, 142, 145, 152, 158, 159, 160, 174, 185, 191, 198, 203, 203, 204, 207, 225, 265, 299, 315, 332, 345, 347, 382, 651, 659, 705, 720, 740, 750, 772, 777, 799, 799, 889, 893, 1354, 1359, 1675, 1680, 1738, 1770, 1850, 1858, 1887, 1899], "ζ = 1/2": [68, 68, 70, 70, 118, 118, 118, 118, 140, 140, 143, 143, 150, 150, 154, 154, 184, 184, 196, 196, 201, 201, 215, 215, 233, 233, 302, 302, 339, 339, 370, 370, 655, 655, 713, 713, 746, 746, 775, 775, 799, 799, 891, 891, 1357, 1357, 1678, 1678, 1754, 1754, 1854, 1854, 1893, 1893]}}, "density_of_states": {"bin_width_cm-1": 100, "percent_of_modes": [6, 32, 13, 8, 0, 0, 5, 10, 7, 0, 0, 0, 0, 4, 0, 0, 4, 4, 7, 0]}, "mean_frequency_cm-1": 597, "mean_frequency_by_element_cm-1": {"Na": 156, "Ni": 186, "H": 944}, "debye_temperature_of_the_mean_frequency_K": 1145, "widest_gap_cm-1": 451, "branch_groups": [{"branches": 32, "range_cm-1": [0, 410], "kinetic_energy_percent": {"Na": 56, "H": 26, "Ni": 18}}, {"branches": 2, "range_cm-1": [649, 660], "kinetic_energy_percent": {"H": 95}}, {"branches": 6, "range_cm-1": [688, 778], "kinetic_energy_percent": {"H": 98}}, {"branches": 2, "range_cm-1": [799, 825], "kinetic_energy_percent": {"H": 100}}, {"branches": 2, "range_cm-1": [887, 893], "kinetic_energy_percent": {"H": 100}}, {"branches": 2, "range_cm-1": [1344, 1397], "kinetic_energy_percent": {"H": 99}}, {"branches": 4, "range_cm-1": [1675, 1776], "kinetic_energy_percent": {"H": 97}}, {"branches": 2, "range_cm-1": [1846, 1867], "kinetic_energy_percent": {"H": 100}}, {"branches": 2, "range_cm-1": [1877, 1905], "kinetic_energy_percent": {"H": 100}}], "zero_point_energy_meV_per_atom": 111.0, "vibrational_free_energy_meV_per_atom": {"50 K": 111, "100 K": 109, "200 K": 99, "298 K": 83, "600 K": 2, "1000 K": -152}, "vibrational_entropy_J_per_K_mol_atoms": {"50 K": 1.4, "100 K": 5.6, "200 K": 13.2, "298 K": 19.0, "600 K": 31.5, "1000 K": 42.4}, "isochoric_heat_capacity_J_per_K_mol_atoms": {"50 K": 3.5, "100 K": 8.6, "200 K": 13.2, "298 K": 15.8, "600 K": 20.1, "1000 K": 22.6}, "isochoric_specific_heat_at_298_K_J_per_g_K": 1.07, "mean_on_site_force_constant_N_per_m": {"Na": 37, "Ni": 321, "H": 73}, "rms_displacement_along_one_axis_at_298_K_Å": {"Na": 0.145, "Ni": 0.103, "H": 0.223}, "rms_displacement_along_one_axis_at_0_K_Å": {"Na": 0.073, "Ni": 0.048, "H": 0.171}, "rms_displacement_by_axis_at_298_K_Å": {"Na": {"a": 0.148, "b": 0.148, "c": 0.137}, "Ni": {"a": 0.111, "b": 0.102, "c": 0.094}, "H": {"a": 0.213, "b": 0.253, "c": 0.2}}}, "structure": {"cell": {"a": 7.536, "b": 6.89, "c": 7.402}, "sites": [["Na", "4c", 0, 0.1723, 0.25], ["Na", "8e", 0.2919, 0, 0], ["Ni", "4c", 0, 0.7472, 0.25], ["H", "4c", 0, 0.5069, 0.25], ["H", "8f", 0, 0.2048, 0.5494], ["H", "8g", 0.2002, 0.7722, 0.25]], "relaxed_in": "r²SCAN", "starting_structure": "a calculated one from the Open Quantum Materials Database"}, "ground_state": {"method": "r²SCAN", "program": "dft", "energy_above_hull_meV_per_atom": 9, "magnetic_order": "none"}, "notes_on_the_results": {"notes": ["The optical frequencies at Γ are without the shift of the longitudinal modes, which takes none above the highest.", "The zone's boundary is listed only where a wave doubles the cell. The softest mode there has 73% of its kinetic energy on Na and 19% on Ni. H moves furthest.", "The remaining notes are on the crystal's structure and ground state.", "At its size, the gap in r²SCAN is typically 20 to 40% too narrow, by our tests, and can be under half the real one."]}, "run_times": {"this_property": ["r²SCAN single point (18 atoms, 256 k-points): 21 s on 4 vCPUs (AMD EPYC).", "r²SCAN single point, 73 runs: from 13 s (18 atoms, 256 k-points) to 41 s (36 atoms, 128 k-points) on 16 vCPUs, summing to 29 min.", "r²SCAN DFPT permittivity and Born charges with their ground state (18 atoms, 108 k-points, further k-points of its own for the field's response): 28 s on 16 vCPUs (AMD EPYC).", "phonopy, phonon spectrum and thermal properties from given force constants (18 atoms): 3 s on 4 vCPUs (AMD EPYC).", "phonopy, phonon density of states from given force constants (18 atoms): 2 s on 4 vCPUs (AMD EPYC).", "phonopy, phonon dispersion from given force constants (18 atoms): 2 s on 4 vCPUs (AMD EPYC).", "Together these used 7.9 vCPU-hours."]}}